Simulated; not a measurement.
{"formula": "La2Pd4AgP3", "space_group": "P-4m2", "property": "electric field gradients and quadrupole couplings", "method": {"name": "r²SCAN", "program": "dft", "known_error": "In our tests on 74 crystals, 83 quadrupole couplings of various elements lay typically 10% from the measured ones, and within 25% four times in five, though small ones can be far off."}, "notes": ["The gradients are for atoms at rest. Vzz is the tensor's principal value of largest size. A coupling is the size of eQVzz/h, for the isotope's tabulated quadrupole moment Q (Stone, IAEA, INDC(NDS)-0833, 2021). A site's number counts its element's sites in the structure's order."], "caution": "Some of these results are doubtful; see the notes after them.", "values": {"sites": {"La": {"Vzz_1e21_V_per_m2": 2.32, "asymmetry": 0.01, "Vzz_axis": "along c", "isotope": "139La", "quadrupole_coupling_size_MHz": 11.6, "highest_NQR_line_MHz": 2.48}, "Pd1": {"Vzz_1e21_V_per_m2": null}, "Pd2": {"Vzz_1e21_V_per_m2": null}, "Pd3": {"Vzz_1e21_V_per_m2": null}, "Ag": {"Vzz_1e21_V_per_m2": 6.67, "asymmetry": 0.0}, "P1": {"Vzz_1e21_V_per_m2": -1.9, "asymmetry": 0.0}, "P2": {"Vzz_1e21_V_per_m2": -1.3, "asymmetry": 0.22}}}, "structure": {"cell": {"a": 4.272, "c": 10.188}, "sites": [["La", "2g", 0, 0.5, 0.2425], ["Pd", "1a", 0, 0, 0], ["Pd", "1b", 0.5, 0.5, 0], ["Pd", "2g", 0, 0.5, 0.6428], ["Ag", "1c", 0.5, 0.5, 0.5], ["P", "1d", 0, 0, 0.5], ["P", "2g", 0, 0.5, 0.872]], "relaxed_in": "r²SCAN", "starting_structure": "a calculated one from the Alexandria database"}, "ground_state": {"method": "r²SCAN", "program": "dft", "energy_above_hull_meV_per_atom": 141, "magnetic_order": "none"}, "notes_on_the_results": {"notes": ["In 10²¹ V/m², Vzz comes out as +2.85 (asymmetry 0.00) at Pd1, +1.82 (asymmetry 0.00) at Pd2 and +8.63 (asymmetry 0.74) at Pd3. That isn't given as a value, since it's what is left of large parts that cancel, on which our codes have disagreed.", "At Ag, P1 and P2, a coarser mesh of k-points may change the gradient by up to a quarter, or by 0.04 × 10²¹ V/m² where it is small."]}, "run_times": {"this_property": ["r²SCAN single point with electric field gradients (10 atoms, 2,250 k-points): 13 s on 16 vCPUs (AMD EPYC).", "r²SCAN single point with electric field gradients (10 atoms, 968 k-points): 61 s on 4 vCPUs (Intel Xeon).", "Together these used 7.5 vCPU-minutes."]}}